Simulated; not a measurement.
{"material": "amorphous Ge₂₆Se₅₆Te₁₈", "nominal_atomic_percent": {"Ge": 26.0, "Se": 56.0, "Te": 18.0}, "how_its_cells_were_made": "A learned potential (a NEP) cooled 6 melts of about 100 atoms (starting temperature 1200 K) at 0.7 K/ps, under 0.3 GPa, and another, PET-MAD, annealed them. VASP, in r²SCAN+rVV10 without spin, then relaxed each glass's atoms and volume at 0 K. The melts were cooled under a load, which was chosen to bring six trial glasses near their measured densities. So fast a quench leaves more disorder than a real glass has, and the composition may really crystallise or unmix.", "cell": "Number 4 of 6. One cell's values scatter about the glass's.", "atoms_in_the_cell": {"Ge": 26, "Se": 56, "Te": 18}, "structure": {"method": "A learned potential's quench, last relaxed in r²SCAN+rVV10 by our DFT code.", "cubic_cell_side_angstrom": 14.719, "positions_angstrom": {"Ge": [[0.64, 10.64, 14.65], [10.95, 4.14, 10.89], [3.34, 13.6, 6.86], [9.96, 6.78, 2.79], [12.72, 5.68, 3.48], [14.35, 3.92, 9.92], [5.93, 10.03, 10.93], [14.36, 2.49, 4.08], [8.29, 8.68, 0.33], [4.87, 7.04, 0.1], [5.37, 10.58, 6.33], [9.9, 0.67, 10.23], [9.24, 0.95, 2.26], [2.39, 11.04, 11.14], [7.02, 9.79, 8.69], [14.63, 10.34, 9.33], [0.63, 13.7, 4.51], [4.03, 12.4, 3.58], [12.78, 11.83, 6.74], [0.32, 5.46, 6.6], [11.54, 8.84, 7.79], [5.47, 4.53, 1.97], [3.31, 4.28, 4.62], [11.66, 0.06, 4.5], [2.41, 3.1, 11.7], [9.05, 6.72, 9.56]], "Se": [[2.3, 6.46, 7.33], [12.14, 7.55, 2.17], [13.31, 5.15, 8.15], [4.54, 11.94, 10.61], [13.05, 3.76, 11.92], [8.89, 5.88, 7.36], [0.72, 0.74, 2.91], [1.76, 8.99, 10.11], [5.79, 8.4, 7.16], [9.29, 9.1, 9.29], [8.16, 13.76, 1.31], [14.71, 12.75, 0.89], [7.42, 3.92, 3.09], [0.71, 12.43, 10.19], [3.5, 3.23, 2.52], [5.98, 9.14, 14.66], [0.19, 1.76, 9.17], [2.68, 11.09, 13.49], [1.12, 1.12, 11.26], [1.71, 11.77, 3.71], [4.92, 3.16, 5.89], [12.77, 13.61, 8.3], [5.27, 4.45, 7.84], [7.18, 11.74, 7.32], [2.82, 7.28, 13.64], [13.57, 13.54, 13.71], [10.59, 4.81, 4.02], [1.05, 14.35, 6.71], [8.78, 6.41, 0.74], [7.46, 5.98, 11.11], [14.03, 6.89, 5.03], [13.72, 9.87, 13.1], [12.39, 9.95, 9.88], [10.76, 10.81, 6.38], [13.97, 3.99, 2.31], [4.68, 2.72, 11.21], [11.25, 6.42, 10.38], [10.69, 0.1, 12.41], [5.36, 10.49, 3.96], [1.98, 3.4, 14.01], [1.26, 3.33, 5.73], [10.77, 2.56, 9.03], [5.66, 4.83, 14.32], [11.56, 0.47, 2.18], [9.35, 9.27, 12.98], [4.41, 12.92, 1.29], [3.96, 0.4, 8.61], [3.25, 11.26, 7.15], [12.74, 1.85, 5.68], [13.09, 12.74, 4.43], [4.98, 6.81, 2.51], [4.56, 14.27, 4.92], [14.57, 10.31, 6.9], [8.85, 2.8, 0.84], [9.68, 14.2, 5.56], [1.66, 4.99, 10.5]], "Te": [[10.86, 2.12, 13.97], [7.84, 11.2, 12.35], [9.38, 10.17, 2.18], [5.29, 1.38, 13.43], [7.69, 3.7, 8.0], [8.62, 8.49, 4.2], [8.88, 4.04, 12.38], [8.32, 1.59, 4.59], [7.39, 0.09, 10.62], [10.38, 13.13, 9.15], [6.42, 0.62, 8.07], [2.68, 0.97, 14.25], [11.91, 11.62, 13.55], [1.1, 9.11, 2.01], [4.72, 7.84, 11.18], [5.9, 0.2, 1.63], [1.12, 6.68, 0.76], [3.22, 6.85, 4.9]]}}, "density": {"method": "The volume that VASP's r²SCAN+rVV10 gave after the learned potential's quench.", "known_error": "It was about 4% under the measured density in 32 chalcogenide glasses and films.", "g_per_cm3": 4.48}, "thermal_conductivity": {"method": "Calculated by the harmonic theory of Allen and Feldman, in r²SCAN+rVV10 without spin, by our plane-wave PAW DFT code. That relaxed the cell's atoms again at its volume, to 0.003 eV/Å, and found its force constants by perturbation theory, at 300 eV and Γ. They were interpolated to 4×4×4 wavevectors, with the long-ranged forces of the Born charges. A mode's diffusivity sums its couplings to the others by the heat flux, and we gave that sum's delta function a Gaussian's standard deviation of 0.36 meV, which is four spacings of the lower half of the modes. The modes have Bose–Einstein statistics, and the structure is frozen at every temperature. Anharmonicity, the long free paths of sound waves, any electrons' heat and a film's interfaces are left out.", "known_error": "It usually reads low, and it failed its check on changes. For about 35 chalcogenide glasses and films at room temperature, it gave a median of about 0.75 of the measured value, and 0.6 to 1.15 for eight in ten. Most bulk selenides read about 0.7, as did Ge₂Sb₂Te₅, the best-measured film, while one laboratory's films and two Te-rich glasses mostly read high. It followed the changes among bulk Ge–Ga–Se glasses, but among like tellurides it did worse than assuming none. Other temperatures are unchecked, and many such glasses soften or crystallise below 600 K.", "at_300_k_w_per_m_k": 0.135, "along_x_y_and_z_at_300_k_w_per_m_k": [0.171, 0.102, 0.132], "by_temperature_w_per_m_k": {"100 K": 0.124, "150 K": 0.13, "200 K": 0.133, "250 K": 0.134, "300 K": 0.135, "400 K": 0.136, "500 K": 0.136, "600 K": 0.137}}, "dielectric_response": {"method": "Perturbation theory in r²SCAN+rVV10 by our DFT code, on one shifted k-point, with the ions' part from the harmonic modes at Γ. One soft mode can dominate that part in a cell.", "known_error": "These weren't checked against measurements, and defect levels in a quenched cell's gap can inflate them. In 99 chalcogenide cells the electronic constant was a median 6% above that of a method in VASP, and the static one 9%.", "electronic_dielectric_constant": 8.27, "static_dielectric_constant": 13.2, "mean_born_charges_e": {"Ge": 2.45, "Se": -1.14, "Te": 0.0}}, "run_times": ["r²SCAN+rVV10 relaxation, perturbation theory with a field and Allen–Feldman sums in our DFT code (100 atoms): 1,213 s on 16 vCPUs (AMD EPYC)."]}